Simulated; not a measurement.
{"formula": "LiGeTaO5", "space_group": "C2/c", "property": "elastic stiffness", "method": {"name": "r²SCAN, from the stresses under small strains with the atoms relaxed, at 0 K", "program": "dft", "known_error": "In our tests of r²SCAN on semiconductors and insulators without moments, the bulk modulus was typically 6% from the measured one (167 crystals), and the shear modulus 4%, mostly too high (57)."}, "notes": ["The values leave out spin–orbit coupling.", "The remaining notes are on the crystal's structure and ground state.", "In a wide-gap oxide of Ti, V, Nb, Ta, Mo or W, the gap in r²SCAN is typically 0 to 15% below the measured edge of absorption, by our tests."], "caution": "Some of these results are doubtful; see the notes after them.", "structure": {"cell": {"a": 7.599, "b": 8.104, "c": 7.492, "beta": 119.58}, "sites": [["Li", "4e", 0, 0.3078, 0.25], ["Ge", "4e", 0, 0.6388, 0.25], ["Ta", "4a", 0, 0, 0], ["O", "4e", 0, 0.0675, 0.25], ["O", "8f", -0.0013, 0.2381, 0.558], ["O", "8f", 0.1985, 0.4962, 0.3489]], "relaxed_in": "r²SCAN", "starting_structure": "a measured one from the Crystallography Open Database"}, "values": {"bulk_modulus_GPa": null, "shear_modulus_GPa": null, "young_modulus_GPa": null, "poisson_ratio": null, "elastically_stable": null, "elastic_constants_GPa": null, "density_g_per_cm3": 5.64}, "ground_state": {"method": "r²SCAN", "program": "dft", "energy_above_hull_meV_per_atom": 8, "magnetic_order": "none"}, "notes_on_the_results": {"notes": ["A strain of about 1% moves atoms by up to 0.23 Å, too far for the stresses to be taken as linear in it, so there are no reliable elastic constants. The crystal is very soft along that motion, or unstable. Atoms of the site Li move furthest, one of them roughly along c, under the strain ε₂ = +1%, ε₄ = −1.5% (x along a and y in the plane of a and b).", "A linear fit to the stresses all the same gives, in GPa, C₁₁ = 247, C₁₂ = 66.5, C₁₃ = 110, C₂₂ = 181, C₂₃ = 59.4, C₃₃ = 225, C₄₄ = 28.4, C₅₅ = 112, C₆₆ = 58.8, C₁₅ = 53.7, C₂₅ = −10.3, C₃₅ = −46.4, C₄₆ = 8.8 (atoms relaxed under strains of about 1%, x along a and y in the plane of a and b). Hill's mean of those gives a bulk modulus of 122 GPa and a shear modulus of 57.0 GPa. These numbers may be far off, and don't count as results."]}, "run_times": {"this_property": ["r²SCAN relaxation in a fixed cell for the elastic constants, 7 runs (16 atoms, 100 k-points): from 33 s (4 steps) to 83 s (9 steps) on 4 vCPUs (Intel Xeon), summing to 6.7 min.", "r²SCAN relaxation in a fixed cell for the elastic constants (16 atoms, 100 k-points, 9 steps): 4 s on one H100 GPU.", "Together these used 27 vCPU-minutes and 4 s of an H100."]}}